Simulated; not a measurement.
{"formula": "Sr2Mg3Ag2", "space_group": "C2/m", "property": "relaxed structure and formation energy", "method": {"name": "r²SCAN", "program": "dft", "known_error": "On alloys and other crystals with few anions or none in our tests, it missed measured formation enthalpies by 0.05 eV per atom and volumes by 1.5% on average. Its competing phases and elements may have used one too. Put on one zero, their energies agreed within 0.13 meV per atom in nine of ten, but about one magnetic run in fifty ended in another state."}, "notes": ["A learned potential took the relaxation's first steps, and DFT finished it. No distortion of lower symmetry was looked for, except any that an order of spins or orbitals brings, so the crystal may be unstable against one.", "The hull is built from a list of measured and predicted phases of these elements, in the same method. Most of those were relaxed by a learned potential and then loosely by DFT, which in a few left the potential's cell as it was.", "In our tests the cohesive energies of 22 transition metals missed by 0.4 eV per atom on average, and a compound carries its elements' errors in proportion.", "The states at the Fermi level are averaged over about 0.1 eV.", "A label such as Mg1 counts that element's sites, in the structure's order.", "The formation energy is relative to fcc Sr (ferromagnetic in r²SCAN, unlike the real metal; the moments lower that metal by about 8 meV per Sr atom), hcp Mg and fcc Ag.", "Our list of phases has no other structure of this formula, so none was compared."], "structure": {"cell": {"a": 11.534, "b": 4.585, "c": 8.123, "beta": 116.4}, "sites": [["Sr", "4i", 0.362, 0, 0.2248], ["Mg", "2a", 0, 0, 0], ["Mg", "4i", 0.1442, 0, 0.4338], ["Ag", "4i", 0.3631, 0, 0.7954]], "relaxed_in": "r²SCAN", "before_relaxation": {"source": "a calculated one from the Alexandria database", "space_group": "C2/m", "cell": {"a": 11.458, "b": 4.644, "c": 8.116, "beta": 115.92}, "sites": [["Sr", "4i", 0.3605, 0, 0.2247], ["Mg", "2a", 0, 0, 0], ["Mg", "4i", 0.1394, 0, 0.4343], ["Ag", "4i", 0.3613, 0, 0.7926]]}}, "values": {"formation_energy_eV_per_atom": -0.21, "energy_above_hull_meV_per_atom": 5, "cohesive_energy_eV_per_atom": 2.28, "band_gap_eV": 0.0, "states_at_fermi_level_per_eV_per_atom": 0.47, "unenhanced_sommerfeld_coefficient_mJ_per_K2_per_mol_of_atoms": 1.11, "density_g_per_cm3": 4.0, "volume_Å3_per_atom": 27.49, "magnetic_order": "none", "dimensions_of_bonding": 3, "is_polar": false, "nearest_neighbours_Å": {"Mg–Ag": 2.86, "Sr–Ag": 3.25}, "neighbours": {"Sr": "4 Ag (1 at 3.25, 2 at 3.41 and 1 at 3.49 Å), 8 Mg at 3.60 to 3.74 Å and 3 Sr (2 at 4.11 and 1 at 4.18 Å)", "Mg1": "4 Ag at 2.86 Å, 2 Mg at 3.16 Å and 6 Sr (4 at 3.70 and 2 at 3.74 Å) [icosahedron]", "Mg2": "3 Ag (1 at 2.90 and 2 at 2.93 Å), 3 Mg (1 at 3.16 and 2 at 3.17 Å) and 5 Sr (1 at 3.60, 2 at 3.62 and 2 at 3.72 Å)", "Ag": "5 Mg (2 at 2.86, 1 at 2.90 and 2 at 2.93 Å), 4 Sr (1 at 3.25, 2 at 3.41 and 1 at 3.49 Å) and 1 Ag at 3.42 Å"}, "lowest_mixture_of_other_formulas": [{"formula": "SrMg2Ag", "space_group": "Cmcm", "share_of_atoms": 0.571, "formation_energy_eV_per_atom": -0.201, "structure_is_from": "OQMD"}, {"formula": "SrMgAg", "space_group": "Pnma", "share_of_atoms": 0.429, "formation_energy_eV_per_atom": -0.234, "structure_is_from": "OQMD"}], "energy_above_that_mixture_meV_per_atom": 5}, "notes_on_the_results": {"notes": ["The relaxed crystal is itself among the listed phases, one from Alexandria.", "No moments survive from a start with parallel spins."]}, "run_times": {"relaxation_and_ground_state": ["The learned potential PET-MAD, first guess at the structure, which DFT may not use (7 atoms): 12 s on 4 vCPUs (AMD EPYC).", "r²SCAN single point, 3 runs (7 atoms): from 10 s (192 k-points, light settings) to 30 s (192 k-points, spin-polarised, light settings) on 4 vCPUs (AMD EPYC), summing to 65 s.", "r²SCAN single point (7 atoms, 480 k-points): 10 s on 16 vCPUs (AMD EPYC).", "r²SCAN relaxation (7 atoms, 192 k-points, 4 steps): 11 s on 16 vCPUs (AMD EPYC).", "r²SCAN single point with band energies (7 atoms, 240 k-points, bands at 314 k-points): 17 s on 16 vCPUs (AMD EPYC).", "Together these used 15 vCPU-minutes."]}}